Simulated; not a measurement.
{"formula": "Ni3B7O13Cl", "space_group": "F-43c", "property": "lattice thermal conductivity", "of": {"temperature_K": 300}, "method": {"name": "harmonic phonons by finite displacements in r²SCAN+U", "program": "Our DFT code for the forces and phonopy 4.13 for the interpolation, with our own scripts for the force constants and sums", "known_error": "In our tests of r²SCAN, 11 of 136 crystals with a measured structure had an imaginary mode, and in 7 crystals whose lowest mode was at 20i to 73i cm⁻¹, VASP's lay within 9 cm⁻¹ of it."}, "notes": ["Its magnetic state has less symmetry than its space group, as has any distortion that comes with it, which can split modes, and where it makes two kinds of one named point, the softer is listed.", "The remaining notes are on the crystal's structure and ground state.", "In our tests on oxides of divalent Mn or Ni, the gap in r²SCAN with a U was mostly too narrow, by up to 1.8 eV.", "r²SCAN+U can choose the wrong magnetic order, or give one to a crystal that really has none."], "caution": "Some of these results are doubtful; see the notes after them.", "values": {"conductivity_W_per_m_K": null}, "structure": {"cell": {"a": 11.988}, "sites": [["Ni", "24c", 0, 0.25, 0.25], ["B", "24d", 0.25, 0, 0], ["B", "32e", 0.0805, 0.0805, 0.0805], ["O", "8a", 0, 0, 0], ["O", "96h", 0.0182, 0.0984, 0.1803], ["Cl", "8b", 0.25, 0.25, 0.25]], "relaxed_in": "r²SCAN+U (U = 2.4 eV on Ni)", "starting_structure": "a calculated one from the Materials Cloud three-dimensional crystals database, as copied in the data set Massive Atomic Diversity"}, "ground_state": {"method": "r²SCAN+U", "program": "our DFT code", "energy_above_hull_meV_per_atom": 13, "magnetic_order": "antiferromagnetic"}, "notes_on_the_results": {"notes": ["No conductivity was calculated, since the Boltzmann equation needs every phonon to be real.", "There are imaginary modes at 4 of the 4 wavevectors that were calculated. The lowest calculated mode is 110i cm⁻¹ at X. It has 58% of its kinetic energy on Ni and 40% on Cl, and moves the atoms mostly across the wavevector. Cl moves furthest. So the crystal would distort at 0 K, unless zero-point motion prevents it. Heat can make such a structure stable, which harmonic phonons can't show.", "The remaining notes are on the crystal's structure and ground state.", "The crystal lies 13 meV per atom above another structure of this formula, in space group Pca2_1."]}, "run_times": {"this_property": ["Our DFT code, r²SCAN+U single point, 219 runs (spin-polarised): from 44 s (48 atoms, 4×4×4 k-mesh) to 9.8 min (96 atoms, 32 k-points) on 16 vCPUs, summing to 9.8 h.", "Our DFT code, PBEsol+U single point, 4 runs (48 atoms, 3×3×3 k-mesh, spin-polarised): 35 s to 5.9 min each on 4 vCPUs (AMD EPYC), summing to 12 min.", "Our DFT code, PBEsol+U search for the lowest filling of the orbitals (48 atoms, 2×2×2 k-mesh, spin-polarised, light settings): 95 s on 16 vCPUs (AMD EPYC).", "Our DFT code, PBEsol+U relaxation, 2 runs (48 atoms, spin-polarised): 28 s (3×3×3 k-mesh, 7 steps) and 34 s (98 k-points, 2 steps) on 16 vCPUs (AMD EPYC).", "Our DFT code, PBEsol+U single point with band energies, 3 runs (48 atoms, 98 k-points, spin-polarised): from 27 s (bands at 3 k-points) to 64 s (bands at 43 k-points) on 16 vCPUs (AMD EPYC), summing to 2.3 min.", "Our DFT code, PBEsol+U DFPT permittivity and Born charges with their ground state (48 atoms, 3×3×3 k-mesh, spin-polarised): 5.0 min on 16 vCPUs (AMD EPYC).", "phonopy, phonon spectrum and thermal properties from given force constants (48 atoms): 23 s on 4 vCPUs (AMD EPYC).", "phonopy, phonon density of states from given force constants (48 atoms): 10 s on 4 vCPUs (AMD EPYC).", "Together these used 160 vCPU-hours."]}}